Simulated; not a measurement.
{"formula": "Sr9CaSi6", "space_group": "I4/m", "property": "orbital make-up of the electronic states", "method": {"name": "r²SCAN, with Löwdin's projections of the states", "program": "our DFT code", "known_error": "In our tests on 61 crystals, our DFT code and VASP agreed within 0.05 eV on a centre and 1 point on a share nine times in ten, but another choice of orbitals often changes a share by 10 to 60% of itself, and typically moves a centre by 0.1 eV, or by 0.3 for an early metal's d and 0.7 for a metal's p."}, "notes": ["Our DFT code projects the states on free atoms' orbitals, made orthogonal by Löwdin's method, and our own script averages over energy, so counts and shares are approximate.", "A shell's centre is the mean energy of the middle 80% of its filled states, over all its element's atoms, and its marks are the means around their 10% and 90% points. Its count includes its share of the bonds, so a formally empty shell has one too.", "Energies are from the Fermi level, and states are counted down to −17 eV. A shell may have gaps between its marks, so its centre is a mean and needn't be a level. Weight in a distant band can pull a mark far out, and the centre too.", "Densities of states are of both spins, and are converged to about 5%, except beside narrow peaks and in dips. Those at the Fermi level are averaged over about 0.1 eV, so beside a steep edge they take in its tail.", "The rest of the states lies in shells that aren't named, such as most elements' outer s, or in no orbital, as between the atoms. Most metals' empty p shells aren't projected on, so their neighbours' counts and shares take in part of that weight.", "The empty d shells of Sr and Ca are projected on for the shares, and not for the counts.", "The d shells of Sr and Ca are wide enough to take in part of the neighbours' states, so their weight at the Fermi level can be too high."], "values": {"filled_shells": {"Si 3p": {"electrons_per_atom": 4.1, "centre_eV": -1.25, "lower_mark_eV": -2.8, "upper_mark_eV": -0.3}}, "states_at_the_fermi_level_per_eV_per_atom": 0.21, "mean_states_per_eV_per_atom_in_ranges_from_the_fermi_level": {"−1.5 to 0 eV": 0.87, "−0.3 to 0 eV": 0.93, "0 to 0.3 eV": 0.15, "0 to 1.5 eV": 0.41}, "shares_at_the_fermi_level_percent": {"Sr 4d": 43, "Si 3p": 42, "Ca 3d": 2, "the rest": 13}, "states_at_the_fermi_level_per_eV_per_atom_of_its_element": {"Sr 4d": 0.16, "Ca 3d": 0.061, "Si 3p": 0.24}}, "structure": {"cell": {"a": 8.023, "c": 15.843}, "sites": [["Sr", "2a", 0, 0, 0], ["Sr", "16i", 0.1795, 0.3158, 0.3611], ["Ca", "2b", 0, 0, 0.5], ["Si", "4e", 0, 0, 0.2492], ["Si", "8h", 0.1121, 0.3945, 0]], "relaxed_in": "r²SCAN", "starting_structure": "a calculated one from the Materials Project"}, "ground_state": {"method": "r²SCAN", "program": "our DFT code", "energy_above_hull_meV_per_atom": 7, "magnetic_order": "none"}, "notes_on_the_results": {"notes": ["Within 1.5 eV of the Fermi level the density of states, per eV and atom and averaged over about 0.1 eV, is highest (1.34) at −0.25 eV. It stays above half of that from −0.42 to −0.12 eV. Within 1.5 eV of the Fermi level it is lowest (0.15) at +0.10 eV."]}, "run_times": {"this_property": ["Our DFT code, r²SCAN single point with density of states, 2 runs (16 atoms, 5×5×5 k-mesh, 9×9×9 k-mesh for the density of states): 38 to 40 s each on 16 vCPUs (AMD EPYC).", "Of these, the runs added for the analysis of the shells (methods run: r²SCAN) used 10 vCPU-minutes.", "Of these, the runs added for the analysis of the Fermi level (methods run: r²SCAN) used 11 vCPU-minutes.", "A calculation may also rest on runs that weren't added for it."]}}